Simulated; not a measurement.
{"formula": "Tl2CmP2S7", "space_group": "C2/m", "property": "refractive index and optical absorption", "method": {"name": "r²SCAN+rVV10 by independent particles, moved to HSE06's gap, without excitons, local fields, phonons or spin–orbit coupling", "program": "dft", "known_error": "We have no test on magnets, and in our tests on 54 other crystals with direct gaps over 1.2 eV, it missed the refractive index measured below the gap by 3% on average."}, "notes": ["The onsets share the error of HSE06's gap. We have no test on such magnets, and in our tests on four magnetic dioxides of actinides HSE06 missed the measured gap by 0.3 eV on average.", "Coordinates of k are in the reciprocal axes of the conventional cell.", "The remaining notes are on the crystal's structure and ground state.", "Nearly all the compounds of Cm from which the hull is built are copies of like elements' compounds, so a missing competing phase is likelier than usual.", "The gap in r²SCAN+rVV10 is typically 20 to 30% too narrow, by our tests.", "r²SCAN+rVV10 can choose the wrong magnetic order, or give one to a crystal that really has none."], "caution": "The crystal's structure or ground state is in some doubt; see the notes after the results.", "structure": {"cell": {"a": 20.521, "b": 6.628, "c": 9.274, "beta": 108.58}, "sites": [["Tl", "4i", 0.0126, 0, 0.2584], ["Tl", "4i", 0.3189, 0, 0.6874], ["Cm", "4i", 0.3428, 0, 0.1618], ["P", "4i", 0.1644, 0, 0.057], ["P", "4i", 0.4507, 0, 0.5235], ["S", "4i", 0.2186, 0, 0.9048], ["S", "4i", 0.2301, 0, 0.274], ["S", "4i", 0.4781, 0, 0.7504], ["S", "8j", 0.1004, 0.25, 0.5799], ["S", "8j", 0.1017, 0.2461, 0.0195]], "relaxed_in": "r²SCAN+rVV10", "starting_structure": "a guess, made by putting other elements into another crystal's structure, with its cell estimated from like compounds, by learned potentials and a fit to DFT's volumes"}, "values": {"refractive_index_at_long_wavelengths": 2.42, "electronic_permittivity": 5.87, "refractive_index_at_589_nm": 2.55, "refractive_index_at_589_nm_by_polarisation": {"at 18° from a": 2.46, "along b": 2.58, "at 37° from c": 2.6}, "birefringence_at_long_wavelengths": 0.12, "birefringence_at_589_nm": 0.136, "abbe_number": 15, "onset_of_direct_absorption_at_1_per_μm_eV": 3.48, "onset_above_band_gap_eV": 0.44, "onset_of_direct_absorption_at_10_per_μm_eV": 3.92, "direct_absorption_at_589_nm_per_μm": 0, "efficiency_of_an_ideal_solar_cell_0.5_μm_thick_by_direct_absorption_percent": 1.9}, "ground_state": {"method": "r²SCAN+rVV10", "program": "dft", "energy_above_hull_meV_per_atom": 0, "magnetic_order": "antiferromagnetic", "kind_of_order_is_decided_in_this_method": false}, "notes_on_the_results": {"notes": ["Every transition is moved up by 0.70 eV, which makes the least direct gap 3.06 eV, as in HSE06. That is also its band gap, to within 0.02 eV.", "The transition across r²SCAN+rVV10's least direct gap, at a point near k = (0.48, 0, −0.41), is weak: its Kane energy 2|p|²/m is 0.03 eV, as a mean over polarisations. The first transition at that point whose mean Kane energy is 1 eV or more lies 1.70 eV higher.", "Direct absorption that is under 1 per μm, but can still matter in a thick piece, begins at the least direct gap of 3.06 eV.", "Some polarisation reaches 1 per μm at 3.29 eV, and at 3.55 eV all of them do, a spread of 0.26 eV. The first polarisation lies along b and the last at 18° from c, 90° apart.", "Up to 10 eV, the mean ε₂, smoothed by 0.1 eV, has a peak of 11 at 6.1 eV.", "Sunlight (AM1.5G) offers 1.6 mA/cm² above the band gap of 3.04 eV, of which a film 500 nm thick on a mirror, with no reflection at its front, absorbs 0.7. With only the radiative loss of a perfect absorber with that gap, a film's efficiency would be 1.9%.", "In a magnet one shift for all transitions is crude, and those within an ion's own shell, which colour many such crystals, are missing. Local fields, which are strong in a molecule or a molecular ion, would lower the index most along its bonds, and can halve the birefringence. If p, d or f levels of Tl and Cm form a band edge, spin–orbit coupling mixes them, which can brighten a weak or forbidden transition, though not one that parity forbids, and can shrink the spread between polarisations. r²SCAN+rVV10 misplaces the f levels of Cm, so the transitions from or to them are unreliable.", "The remaining notes are on the crystal's structure and ground state.", "The magnetic order is undecided, since the lowest states are too close to rank with confidence.", "The gap depends on the order: in r²SCAN+rVV10 and on the same k-points, another state, with a net moment of 7.0 μB per formula unit, has a gap that is 0.10 eV narrower."]}, "run_times": {"this_property": ["HSE06 single point with band energies (24 atoms, 15 k-points, bands at 8 k-points, spin-polarised): 9.6 min on 16 vCPUs (AMD EPYC).", "r²SCAN+rVV10 single point with independent-particle optics, 2 runs (24 atoms, 64 k-points, spin-polarised): 87 s (1 k-point for the optics, 66 empty bands) and 17 min (133 empty bands, k·p interpolation between the k-points) on 16 vCPUs (AMD EPYC).", "Together these used 7.3 vCPU-hours."]}}